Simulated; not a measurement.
{"formula": "LiInS2", "space_group": "Pna2_1", "property": "relaxed structure and ground state", "method": {"name": "vdW-DF-cx", "program": "VASP 6.6.1", "in_general": "The crystal is relaxed with density functional theory in VASP, a plane-wave PAW code, using vdW-DF-cx, a nonlocal van der Waals functional, with spin. DFT starts from a learned potential's guess (PET-MAD or PET-OMat) where that lies near the starting structure, and from the starting structure too where the guess goes far. A few collinear magnetic orders are tried wherever a moment survives, and the relaxation keeps the starting symmetry unless such an order lowers it. All this is at 0 K, for perfectly ordered crystals, without zero-point energy, spin–orbit coupling or a Hubbard U. VASP gives the energies, forces and stresses, and our own optimiser moves the atoms and the cell, with the stress corrected for the finite cutoff."}, "structure": {"cell": {"a": 6.916, "b": 8.07, "c": 6.516}, "sites": [["Li", "4a", 0.0858, 0.1238, 0], ["In", "4a", 0.0811, 0.6257, 0.0024], ["S", "4a", 0.0814, 0.6294, 0.3832], ["S", "4a", 0.0823, 0.1217, 0.3737]], "relaxed_in": "vdW-DF-cx", "starting_structure": "a measured one from the Crystallography Open Database", "before_relaxation": {"space_group": "Pna2_1", "cell": {"a": 6.887, "b": 8.05, "c": 6.474}, "sites": [["Li", "4a", 0.0912, 0.1121, 0], ["In", "4a", 0.0805, 0.6256, 0.0119], ["S", "4a", 0.0802, 0.6296, 0.3923], ["S", "4a", 0.0842, 0.1263, 0.3862]]}}, "values": {"volume_Å3_per_atom": 22.73, "density_g_per_cm3": 3.39, "formation_energy_eV_per_atom": -0.959, "band_gap_eV": 2.24, "least_direct_gap_eV": 2.24, "magnetic_order": "none"}, "measured": ["Measured at an unlisted temperature: a = 6.887 Å, b = 8.050 Å and c = 6.474 Å (Doklady Akademii Nauk SSSR 280, 398, 1985; COD 1508502). The relaxed volume is 1.3% larger. In the measured cell, the relaxed fractional coordinates put every atom within 0.12 Å of its measured place."], "notes_on_the_results": {"notes": ["Relaxed LiInS₂: space group Pna2_1, 16 atoms in the primitive cell, 22.73 Å³ per atom, 3.39 g/cm³", "Neighbours: Li has 4 S (1 at 2.42, 1 at 2.43 and 2 at 2.44 Å) [LiS₄ tetrahedron]. In has 4 S (1 at 2.47 and 3 at 2.48 Å) [InS₄ tetrahedron]. S1 has 2 Li at 2.42 and 2.43 Å and 2 In at 2.47 and 2.48 Å. S2 has 2 Li at 2.44 Å and 2 In at 2.48 Å. The shortest Li–In distance is 3.97 Å and In–In 4.00 Å.", "Formation energy: −0.959 eV per atom, from bcc Li (space group Im-3m), tetragonal In (space group I4/mmm) and orthorhombic S₈ (space group Fddd).", "Magnetism: no moments survive from a start with parallel spins.", "Band gap (vdW-DF-cx): 2.24 eV, direct, at Γ."]}, "run_times": {"this_calculation": ["VASP, vdW-DF-cx single point, 2 runs (16 atoms): 69 s (3×3×3 k-mesh, spin-polarised, light settings) and 2.4 min (72 k-points) on 32 vCPUs (AMD EPYC).", "The learned potential PET-OMat, finite-difference Hessian to precondition DFT's relaxation (16 atoms): 9 s on 4 vCPUs (Intel Xeon).", "VASP, vdW-DF-cx relaxation (16 atoms, 3×3×3 k-mesh, 3 steps): 2.4 min on 32 vCPUs (AMD EPYC).", "VASP, vdW-DF-cx single point with band energies (16 atoms, 36 k-points, bands at 70 k-points): 3.9 min on 32 vCPUs (AMD EPYC).", "Together these used 5.2 vCPU-hours."]}}